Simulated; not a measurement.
{"material": "amorphous Zr₀.₉Si₀.₁O₂ on GaN", "family": "amorphous insulators on GaN and silicon carbide", "design": {"channel": "GaN", "host": "Zr", "guest": "Si", "share": 0.1, "nitrogen": 0}, "what": "one periodic stack of amorphous Zr₀.₉Si₀.₁O₂ and GaN(0001), with two interfaces", "formula": "Ga120Zr32H18N120O81Si4", "method": "Quenched from the melt with the learned potential PET-MAD, and partly relaxed in r²SCAN with the channel's inner planes held. The barriers use this stack's line-up, HSE06 edges for the channel, and dielectric-dependent PBE0 edges for the vibrating glass. The channel is two mirrored halves, whose backs are capped with hydrogen and face each other across a gap.", "check_against_measurements": {"summary": "Barriers for holes were compared with 18 photoemission values from three groups, mostly of simple oxides on GaN. A change of insulator within one group's values was 0.63 eV off, against 1.03 eV for predicting no change, but among the metal oxides alone it was hardly better than predicting no change. Barriers for electrons failed the same check (1.6 eV off, no better than no change), and oxynitrides, the interface's own dipole and the other properties are unchecked.", "properties": {"barrier for holes": {"bar": "missed, with an error in a change of 0.63 eV, where 0.5 was allowed and predicting no change gives 1.03", "least_change_taken_as_resolved": "0.65 eV"}}, "failed": {"barrier for electrons": "an error in a change of 1.63 eV, against a bar of 0.50 and 1.60 for predicting no change"}}, "known_limit": "Against 12 measured cases on GaN and SiC, ten of this method's conduction edges were within about 0.8 eV, as often high as low. MgO's was about 3 eV too low, and that of an oxide of Al and Ti 1.5 eV too high. So a change in the barrier for electrons between insulators was no better than predicting none.", "caveats": ["By our own rule, a cell is partly crystallised if its cations' strongest Bragg peak is over half a perfect crystal's. Glassy ones have 0.15 to 0.4 of it, and some lie between.", "The hybrid's gaps of these glasses can miss those of real films by about 2 eV either way. Silica's is 9.9 eV against a measured 8.9 (Afanas'ev and Stesmans, 2000), and MgO's barriers on GaN are 2.3 eV for holes and 0.1 for electrons, against a measured 1.2 and 2.8 (Supardan and colleagues, 2019)."], "against_photoemission": "This very pair wasn't compared. In the check's ZrO₂ on GaN, the insulator's conduction edge over the channel's valence edge is 0.32 eV below one group's measured value, and the barrier for holes is 0.75 eV above one group's measured value. This design may miss by another amount.", "quench_ps": 13.8, "partly_crystallised": false, "strongest_bragg_peak_of_the_cations": 0.222, "barriers_ev": {"electrons": 1.236, "holes": 1.309}, "r2scan_gap_at_one_k_point_ev": 2.184, "largest_force_left_ev_angstrom": 0.108, "structure_from_learned_potential": {"lattice_angstrom": [[9.567, 5.524, 0.0], [-9.567, 5.524, 0.0], [0.0, 0.0, 45.817]], "sites_fractional": [["Ga", 0.9973, 0.4991, 0.6118], ["Ga", 0.1647, 0.8297, 0.614], ["Ga", 0.999, 0.9985, 0.6121], ["Ga", 0.1638, 0.3314, 0.6115], ["Ga", 0.3285, 0.6606, 0.6164], ["Ga", 0.3323, 0.1673, 0.6076], ["Ga", 0.4999, 0.5016, 0.611], ["Ga", 0.6646, 0.8293, 0.6133], ["Ga", 0.5094, 0.9986, 0.615], ["Ga", 0.6655, 0.3316, 0.6115], ["Ga", 0.8299, 0.6631, 0.6116], ["Ga", 0.835, 0.1631, 0.6111], ["N", 0.1674, 0.6667, 0.5993], ["N", 0.337, 0.9963, 0.6003], ["N", 0.1614, 0.1645, 0.5965], ["N", 0.3302, 0.4982, 0.5988], ["N", 0.4955, 0.826, 0.6], ["N", 0.5009, 0.3354, 0.5971], ["N", 0.6662, 0.6662, 0.5977], ["N", 0.8309, 0.9938, 0.5979], ["N", 0.6688, 0.1653, 0.5983], ["N", 0.8307, 0.4984, 0.5976], ["N", 0.9997, 0.8317, 0.5991], ["N", 0.9984, 0.3333, 0.5981], ["Ga", 0.1677, 0.667, 0.5565], ["Ga", 0.3342, 0.998, 0.5565], ["Ga", 0.165, 0.1665, 0.5548], ["Ga", 0.3328, 0.5004, 0.5561], ["Ga", 0.4989, 0.8317, 0.557], ["Ga", 0.5011, 0.3346, 0.555], ["Ga", 0.6669, 0.6672, 0.5556], ["Ga", 0.8328, 0.9985, 0.5556], ["Ga", 0.6666, 0.1661, 0.5559], ["Ga", 0.833, 0.4998, 0.5555], ["Ga", 0.0003, 0.8334, 0.5561], ["Ga", 0.9997, 0.3335, 0.5556], ["N", 0.0, 0.5, 0.5417], ["N", 0.1667, 0.8333, 0.5417], ["N", 0.0, 0.0, 0.5417], ["N", 0.1667, 0.3333, 0.5417], ["N", 0.3333, 0.6667, 0.5417], ["N", 0.3333, 0.1667, 0.5417], ["N", 0.5, 0.5, 0.5417], ["N", 0.6667, 0.8333, 0.5417], ["N", 0.5, 0.0, 0.5417], ["N", 0.6667, 0.3333, 0.5417], ["N", 0.8333, 0.6667, 0.5417], ["N", 0.8333, 0.1667, 0.5417], ["Ga", 0.0, 0.5, 0.499], ["Ga", 0.1667, 0.8333, 0.499], ["Ga", 0.0, 0.0, 0.499], ["Ga", 0.1667, 0.3333, 0.499], ["Ga", 0.3333, 0.6667, 0.499], ["Ga", 0.3333, 0.1667, 0.499], ["Ga", 0.5, 0.5, 0.499], ["Ga", 0.6667, 0.8333, 0.499], ["Ga", 0.5, 0.0, 0.499], ["Ga", 0.6667, 0.3333, 0.499], ["Ga", 0.8333, 0.6667, 0.499], ["Ga", 0.8333, 0.1667, 0.499], ["N", 0.1667, 0.6667, 0.485], ["N", 0.3333, 1.0, 0.485], ["N", 0.1667, 0.1667, 0.485], ["N", 0.3333, 0.5, 0.485], ["N", 0.5, 0.8333, 0.485], ["N", 0.5, 0.3333, 0.485], ["N", 0.6667, 0.6667, 0.485], ["N", 0.8333, 1.0, 0.485], ["N", 0.6667, 0.1667, 0.485], ["N", 0.8333, 0.5, 0.485], ["N", 0.0, 0.8333, 0.485], ["N", 1.0, 0.3333, 0.485], ["Ga", 0.1667, 0.6667, 0.4423], ["Ga", 0.3333, 1.0, 0.4423], ["Ga", 0.1667, 0.1667, 0.4423], ["Ga", 0.3333, 0.5, 0.4423], ["Ga", 0.5, 0.8333, 0.4423], ["Ga", 0.5, 0.3333, 0.4423], ["Ga", 0.6667, 0.6667, 0.4423], ["Ga", 0.8333, 1.0, 0.4423], ["Ga", 0.6667, 0.1667, 0.4423], ["Ga", 0.8333, 0.5, 0.4423], ["Ga", 0.0, 0.8333, 0.4423], ["Ga", 1.0, 0.3333, 0.4423], ["N", 0.0, 0.5, 0.4284], ["N", 0.1667, 0.8333, 0.4284], ["N", 0.0, 0.0, 0.4284], ["N", 0.1667, 0.3333, 0.4284], ["N", 0.3333, 0.6667, 0.4284], ["N", 0.3333, 0.1667, 0.4284], ["N", 0.5, 0.5, 0.4284], ["N", 0.6667, 0.8333, 0.4284], ["N", 0.5, 0.0, 0.4284], ["N", 0.6667, 0.3333, 0.4284], ["N", 0.8333, 0.6667, 0.4284], ["N", 0.8333, 0.1667, 0.4284], ["Ga", 0.0, 0.5, 0.3856], ["Ga", 0.1667, 0.8333, 0.3856], ["Ga", 0.0, 0.0, 0.3856], ["Ga", 0.1667, 0.3333, 0.3856], ["Ga", 0.3333, 0.6667, 0.3856], ["Ga", 0.3333, 0.1667, 0.3856], ["Ga", 0.5, 0.5, 0.3856], ["Ga", 0.6667, 0.8333, 0.3856], ["Ga", 0.5, 0.0, 0.3856], ["Ga", 0.6667, 0.3333, 0.3856], ["Ga", 0.8333, 0.6667, 0.3856], ["Ga", 0.8333, 0.1667, 0.3856], ["N", 0.1667, 0.6667, 0.3717], ["N", 0.3333, 1.0, 0.3717], ["N", 0.1667, 0.1667, 0.3717], ["N", 0.3333, 0.5, 0.3717], ["N", 0.5, 0.8333, 0.3717], ["N", 0.5, 0.3333, 0.3717], ["N", 0.6667, 0.6667, 0.3717], ["N", 0.8333, 1.0, 0.3717], ["N", 0.6667, 0.1667, 0.3717], ["N", 0.8333, 0.5, 0.3717], ["N", 0.0, 0.8333, 0.3717], ["N", 1.0, 0.3333, 0.3717], ["H", 0.3333, 1.0, 0.3494], ["H", 0.1667, 0.1667, 0.3494], ["H", 0.3333, 0.5, 0.3494], ["H", 0.5, 0.8333, 0.3494], ["H", 0.6667, 0.6667, 0.3494], ["H", 0.6667, 0.1667, 0.3494], ["H", 0.8333, 0.5, 0.3494], ["H", 0.0, 0.8333, 0.3494], ["H", 1.0, 0.3333, 0.3494], ["Ga", 0.0082, 0.4986, 0.9986], ["Ga", 0.1731, 0.8316, 0.9999], ["Ga", 0.0008, 0.9987, 0.0011], ["Ga", 0.1681, 0.3313, 0.9984], ["Ga", 0.3406, 0.667, 0.9986], ["Ga", 0.3407, 0.1693, 0.0001], ["Ga", 0.5019, 0.4978, 0.0018], ["Ga", 0.6716, 0.8324, 0.0009], ["Ga", 0.5006, 0.9975, 0.998], ["Ga", 0.6668, 0.3263, 0.0004], ["Ga", 0.8339, 0.6644, 0.0074], ["Ga", 0.8336, 0.1636, 1.0], ["N", 0.1724, 0.665, 0.0139], ["N", 0.337, 0.0015, 0.0137], ["N", 0.1714, 0.1671, 0.0137], ["N", 0.3341, 0.4979, 0.0137], ["N", 0.5032, 0.8335, 0.0133], ["N", 0.5051, 0.3332, 0.0149], ["N", 0.6677, 0.6632, 0.0162], ["N", 0.8355, 0.999, 0.0147], ["N", 0.6656, 0.1619, 0.0145], ["N", 0.8371, 0.4966, 0.0124], ["N", 0.0035, 0.8307, 0.0138], ["N", 0.0016, 0.33, 0.0135], ["Ga", 0.1679, 0.6663, 0.0562], ["Ga", 0.3348, 0.0008, 0.0563], ["Ga", 0.1681, 0.1679, 0.0563], ["Ga", 0.3325, 0.4997, 0.0563], ["Ga", 0.4997, 0.8336, 0.0561], ["Ga", 0.5004, 0.3329, 0.057], ["Ga", 0.6654, 0.6664, 0.0583], ["Ga", 0.8334, 0.0003, 0.0568], ["Ga", 0.666, 0.165, 0.0565], ["Ga", 0.834, 0.4975, 0.0569], ["Ga", 0.0025, 0.8349, 0.0573], ["Ga", 0.0005, 0.3325, 0.0561], ["N", 0.0, 0.5, 0.0707], ["N", 0.1667, 0.8333, 0.0707], ["N", 0.0, 0.0, 0.0707], ["N", 0.1667, 0.3333, 0.0707], ["N", 0.3333, 0.6667, 0.0707], ["N", 0.3333, 0.1667, 0.0707], ["N", 0.5, 0.5, 0.0707], ["N", 0.6667, 0.8333, 0.0707], ["N", 0.5, 0.0, 0.0707], ["N", 0.6667, 0.3333, 0.0707], ["N", 0.8333, 0.6667, 0.0707], ["N", 0.8333, 0.1667, 0.0707], ["Ga", 0.0, 0.5, 0.1134], ["Ga", 0.1667, 0.8333, 0.1134], ["Ga", 0.0, 0.0, 0.1134], ["Ga", 0.1667, 0.3333, 0.1134], ["Ga", 0.3333, 0.6667, 0.1134], ["Ga", 0.3333, 0.1667, 0.1134], ["Ga", 0.5, 0.5, 0.1134], ["Ga", 0.6667, 0.8333, 0.1134], ["Ga", 0.5, 0.0, 0.1134], ["Ga", 0.6667, 0.3333, 0.1134], ["Ga", 0.8333, 0.6667, 0.1134], ["Ga", 0.8333, 0.1667, 0.1134], ["N", 0.1667, 0.6667, 0.1273], ["N", 0.3333, 1.0, 0.1273], ["N", 0.1667, 0.1667, 0.1273], ["N", 0.3333, 0.5, 0.1273], ["N", 0.5, 0.8333, 0.1273], ["N", 0.5, 0.3333, 0.1273], ["N", 0.6667, 0.6667, 0.1273], ["N", 0.8333, 1.0, 0.1273], ["N", 0.6667, 0.1667, 0.1273], ["N", 0.8333, 0.5, 0.1273], ["N", 0.0, 0.8333, 0.1273], ["N", 1.0, 0.3333, 0.1273], ["Ga", 0.1667, 0.6667, 0.1701], ["Ga", 0.3333, 1.0, 0.1701], ["Ga", 0.1667, 0.1667, 0.1701], ["Ga", 0.3333, 0.5, 0.1701], ["Ga", 0.5, 0.8333, 0.1701], ["Ga", 0.5, 0.3333, 0.1701], ["Ga", 0.6667, 0.6667, 0.1701], ["Ga", 0.8333, 1.0, 0.1701], ["Ga", 0.6667, 0.1667, 0.1701], ["Ga", 0.8333, 0.5, 0.1701], ["Ga", 0.0, 0.8333, 0.1701], ["Ga", 1.0, 0.3333, 0.1701], ["N", 0.0, 0.5, 0.184], ["N", 0.1667, 0.8333, 0.184], ["N", 0.0, 0.0, 0.184], ["N", 0.1667, 0.3333, 0.184], ["N", 0.3333, 0.6667, 0.184], ["N", 0.3333, 0.1667, 0.184], ["N", 0.5, 0.5, 0.184], ["N", 0.6667, 0.8333, 0.184], ["N", 0.5, 0.0, 0.184], ["N", 0.6667, 0.3333, 0.184], ["N", 0.8333, 0.6667, 0.184], ["N", 0.8333, 0.1667, 0.184], ["Ga", 0.0, 0.5, 0.2267], ["Ga", 0.1667, 0.8333, 0.2267], ["Ga", 0.0, 0.0, 0.2267], ["Ga", 0.1667, 0.3333, 0.2267], ["Ga", 0.3333, 0.6667, 0.2267], ["Ga", 0.3333, 0.1667, 0.2267], ["Ga", 0.5, 0.5, 0.2267], ["Ga", 0.6667, 0.8333, 0.2267], ["Ga", 0.5, 0.0, 0.2267], ["Ga", 0.6667, 0.3333, 0.2267], ["Ga", 0.8333, 0.6667, 0.2267], ["Ga", 0.8333, 0.1667, 0.2267], ["N", 0.1667, 0.6667, 0.2407], ["N", 0.3333, 1.0, 0.2407], ["N", 0.1667, 0.1667, 0.2407], ["N", 0.3333, 0.5, 0.2407], ["N", 0.5, 0.8333, 0.2407], ["N", 0.5, 0.3333, 0.2407], ["N", 0.6667, 0.6667, 0.2407], ["N", 0.8333, 1.0, 0.2407], ["N", 0.6667, 0.1667, 0.2407], ["N", 0.8333, 0.5, 0.2407], ["N", 0.0, 0.8333, 0.2407], ["N", 1.0, 0.3333, 0.2407], ["H", 0.3333, 1.0, 0.263], ["H", 0.1667, 0.1667, 0.263], ["H", 0.3333, 0.5, 0.263], ["H", 0.5, 0.8333, 0.263], ["H", 0.6667, 0.6667, 0.263], ["H", 0.6667, 0.1667, 0.263], ["H", 0.8333, 0.5, 0.263], ["H", 0.0, 0.8333, 0.263], ["H", 1.0, 0.3333, 0.263], ["O", 0.3127, 0.1808, 0.6465], ["O", 0.6788, 0.8233, 0.6539], ["O", 0.3328, 0.3645, 0.8394], ["Zr", 0.2098, 0.0146, 0.7533], ["O", 0.98, 0.9549, 0.8359], ["Zr", 0.9176, 0.2863, 0.8723], ["O", 0.8787, 0.9195, 0.8934], ["O", 0.1762, 0.3296, 0.9571], ["Zr", 0.3098, 0.8964, 0.9258], ["O", 0.5724, 0.4466, 0.6978], ["O", 0.9716, 0.7223, 0.8797], ["O", 0.364, 0.508, 0.9093], ["Zr", 0.1691, 0.1424, 0.9399], ["O", 0.8022, 0.1582, 0.9611], ["Zr", 0.4908, 0.4032, 0.7434], ["O", 0.514, 0.4301, 0.7867], ["Zr", 0.6331, 0.0437, 0.8291], ["O", 0.4886, 0.0589, 0.9031], ["Zr", 0.2778, 0.9536, 0.827], ["O", 0.2814, 0.2261, 0.7471], ["Zr", 0.6342, 0.2908, 0.6921], ["O", 0.0214, 0.825, 0.7663], ["O", 0.1148, 0.9278, 0.7143], ["O", 0.6471, 0.3165, 0.6508], ["O", 0.149, 0.3161, 0.6523], ["O", 0.8006, 0.1154, 0.9011], ["O", 0.4331, 0.8681, 0.8207], ["Zr", 0.2617, 0.5846, 0.6973], ["O", 0.109, 0.7542, 0.8147], ["O", 0.676, 0.7906, 0.9634], ["O", 0.2215, 0.6936, 0.9083], ["O", 0.3772, 0.6763, 0.7809], ["O", 0.5022, 0.5187, 0.6516], ["Zr", 0.5347, 0.752, 0.7511], ["Zr", 0.84, 0.0788, 0.7717], ["Zr", 0.1299, 0.6525, 0.8675], ["O", 0.2308, 0.0869, 0.8532], ["O", 0.3025, 0.6328, 0.6562], ["O", 0.369, 0.6556, 0.9579], ["Zr", 0.5333, 0.4924, 0.8267], ["O", 0.1077, 0.632, 0.709], ["Zr", 0.2051, 0.0207, 0.677], ["O", 0.7046, 0.6583, 0.8536], ["O", 0.2061, 0.8346, 0.9614], ["O", 0.5985, 0.6168, 0.7404], ["Zr", 0.7793, 0.8244, 0.8237], ["Zr", 0.6799, 0.6671, 0.6802], ["O", 0.3294, 0.4339, 0.7098], ["Zr", 0.8625, 0.8243, 0.7381], ["O", 0.6742, 0.1382, 0.7901], ["Zr", 0.1125, 0.2468, 0.7316], ["O", 0.0526, 0.2539, 0.8495], ["O", 0.5267, 0.6807, 0.8225], ["Zr", 0.5835, 0.1135, 0.7511], ["Si", 0.979, 0.7008, 0.7915], ["O", 0.0237, 0.0242, 0.6535], ["O", 0.0449, 0.5021, 0.9598], ["Zr", 0.1916, 0.5133, 0.9348], ["Zr", 0.064, 0.9412, 0.8799], ["O", 0.8384, 0.6827, 0.8067], ["Zr", 0.5181, 0.21, 0.8731], ["Zr", 0.1251, 0.1559, 0.8209], ["O", 0.0144, 0.0087, 0.9619], ["Zr", 0.5392, 0.3687, 0.9338], ["O", 0.6416, 0.9623, 0.7502], ["Zr", 0.7113, 0.0059, 0.6797], ["O", 0.7571, 0.839, 0.7753], ["O", 0.7312, 0.849, 0.7075], ["O", 0.6609, 0.5678, 0.9136], ["O", 0.9718, 0.0336, 0.7433], ["O", 0.0631, 0.205, 0.7838], ["O", 0.9533, 0.5642, 0.7728], ["O", 0.87, 0.1379, 0.6501], ["O", 0.2146, 0.0542, 0.7975], ["O", 0.8705, 0.2531, 0.75], ["Si", 0.7493, 0.9486, 0.891], ["O", 0.4027, 0.1743, 0.6952], ["O", 0.5192, 0.4979, 0.9619], ["O", 0.6195, 0.4005, 0.8512], ["O", 0.649, 0.3033, 0.9598], ["O", 0.6131, 0.8451, 0.9098], ["O", 0.1262, 0.4352, 0.7318], ["O", 0.929, 0.4782, 0.8668], ["O", 0.1412, 0.8329, 0.6555], ["O", 0.9872, 0.5194, 0.6508], ["O", 0.6947, 0.9251, 0.8572], ["O", 0.3781, 0.9999, 0.757], ["O", 0.8458, 0.6889, 0.7067], ["O", 0.4765, 0.1055, 0.8346], ["Zr", 0.7726, 0.553, 0.8789], ["Zr", 0.9563, 0.4559, 0.7384], ["O", 0.944, 0.165, 0.6984], ["O", 0.4962, 0.9977, 0.9568], ["O", 0.1035, 0.4173, 0.8949], ["O", 0.1211, 0.1696, 0.8991], ["O", 0.5721, 0.0023, 0.6527], ["Zr", 0.976, 0.6404, 0.679], ["Si", 0.0271, 0.1682, 0.668], ["Si", 0.3901, 0.7028, 0.8162], ["O", 0.2306, 0.8647, 0.867], ["O", 0.6776, 0.3328, 0.9045], ["O", 0.261, 0.6198, 0.8395], ["O", 0.189, 0.9825, 0.916], ["O", 0.4093, 0.287, 0.8981], ["O", 0.1647, 0.181, 0.6922], ["Zr", 0.3759, 0.3422, 0.676], ["O", 0.4267, 0.7348, 0.7155], ["O", 0.3578, 0.2001, 0.9592], ["O", 0.819, 0.6596, 0.6523], ["O", 0.8384, 0.4412, 0.7035], ["Zr", 0.5516, 0.6718, 0.9336], ["Zr", 0.2526, 0.3519, 0.8808], ["Zr", 0.666, 0.1503, 0.934], ["O", 0.8066, 0.0291, 0.8131], ["O", 0.6019, 0.3031, 0.7415], ["O", 0.7191, 0.2043, 0.8563], ["O", 0.6445, 0.1195, 0.7067]]}, "structure_after_r2scan": {"lattice_angstrom": [[9.567, 5.524, 0.0], [-9.567, 5.524, 0.0], [0.0, 0.0, 45.817]], "sites_fractional": [["Ga", 0.998, 0.5047, 0.6133], ["Ga", 0.1646, 0.8339, 0.614], ["Ga", 0.9983, 0.0013, 0.6115], ["Ga", 0.162, 0.3339, 0.6118], ["Ga", 0.3295, 0.6639, 0.6154], ["Ga", 0.3333, 0.1722, 0.608], ["Ga", 0.5005, 0.5042, 0.6108], ["Ga", 0.666, 0.8337, 0.6134], ["Ga", 0.5076, 0.0004, 0.6148], ["Ga", 0.6649, 0.3334, 0.6118], ["Ga", 0.8299, 0.6661, 0.6123], ["Ga", 0.8339, 0.1666, 0.6113], ["N", 0.1674, 0.6704, 0.5993], ["N", 0.3366, 0.0006, 0.6004], ["N", 0.1615, 0.1677, 0.5966], ["N", 0.3298, 0.4994, 0.5988], ["N", 0.497, 0.8293, 0.5997], ["N", 0.502, 0.3384, 0.5969], ["N", 0.6672, 0.6698, 0.5979], ["N", 0.8314, 0.9981, 0.5978], ["N", 0.6678, 0.1673, 0.5984], ["N", 0.831, 0.5012, 0.5983], ["N", 0.999, 0.8343, 0.599], ["N", 0.9976, 0.338, 0.5985], ["Ga", 0.1673, 0.6673, 0.5566], ["Ga", 0.3342, 0.9987, 0.5566], ["Ga", 0.1651, 0.167, 0.5549], ["Ga", 0.3325, 0.5003, 0.5561], ["Ga", 0.4993, 0.8322, 0.5568], ["Ga", 0.5014, 0.335, 0.555], ["Ga", 0.6672, 0.6677, 0.5557], ["Ga", 0.8328, 0.9992, 0.5556], ["Ga", 0.6665, 0.1664, 0.556], ["Ga", 0.8333, 0.5002, 0.5559], ["Ga", 1.0, 0.8334, 0.5561], ["Ga", 0.9996, 0.3344, 0.5559], ["N", 0.0, 0.5, 0.5417], ["N", 0.1667, 0.8333, 0.5417], ["N", 0.0, 0.0, 0.5417], ["N", 0.1667, 0.3333, 0.5417], ["N", 0.3333, 0.6667, 0.5417], ["N", 0.3333, 0.1667, 0.5417], ["N", 0.5, 0.5, 0.5417], ["N", 0.6667, 0.8333, 0.5417], ["N", 0.5, 0.0, 0.5417], ["N", 0.6667, 0.3333, 0.5417], ["N", 0.8333, 0.6667, 0.5417], ["N", 0.8333, 0.1667, 0.5417], ["Ga", 0.0, 0.5, 0.499], ["Ga", 0.1667, 0.8333, 0.499], ["Ga", 0.0, 0.0, 0.499], ["Ga", 0.1667, 0.3333, 0.499], ["Ga", 0.3333, 0.6667, 0.499], ["Ga", 0.3333, 0.1667, 0.499], ["Ga", 0.5, 0.5, 0.499], ["Ga", 0.6667, 0.8333, 0.499], ["Ga", 0.5, 0.0, 0.499], ["Ga", 0.6667, 0.3333, 0.499], ["Ga", 0.8333, 0.6667, 0.499], ["Ga", 0.8333, 0.1667, 0.499], ["N", 0.1667, 0.6667, 0.485], ["N", 0.3333, 1.0, 0.485], ["N", 0.1667, 0.1667, 0.485], ["N", 0.3333, 0.5, 0.485], ["N", 0.5, 0.8333, 0.485], ["N", 0.5, 0.3333, 0.485], ["N", 0.6667, 0.6667, 0.485], ["N", 0.8333, 1.0, 0.485], ["N", 0.6667, 0.1667, 0.485], ["N", 0.8333, 0.5, 0.485], ["N", 0.0, 0.8333, 0.485], ["N", 1.0, 0.3333, 0.485], ["Ga", 0.1667, 0.6667, 0.4423], ["Ga", 0.3333, 1.0, 0.4423], ["Ga", 0.1667, 0.1667, 0.4423], ["Ga", 0.3333, 0.5, 0.4423], ["Ga", 0.5, 0.8333, 0.4423], ["Ga", 0.5, 0.3333, 0.4423], ["Ga", 0.6667, 0.6667, 0.4423], ["Ga", 0.8333, 1.0, 0.4423], ["Ga", 0.6667, 0.1667, 0.4423], ["Ga", 0.8333, 0.5, 0.4423], ["Ga", 0.0, 0.8333, 0.4423], ["Ga", 1.0, 0.3333, 0.4423], ["N", 0.0, 0.5, 0.4284], ["N", 0.1667, 0.8333, 0.4284], ["N", 0.0, 0.0, 0.4284], ["N", 0.1667, 0.3333, 0.4284], ["N", 0.3333, 0.6667, 0.4284], ["N", 0.3333, 0.1667, 0.4284], ["N", 0.5, 0.5, 0.4284], ["N", 0.6667, 0.8333, 0.4284], ["N", 0.5, 0.0, 0.4284], ["N", 0.6667, 0.3333, 0.4284], ["N", 0.8333, 0.6667, 0.4284], ["N", 0.8333, 0.1667, 0.4284], ["Ga", 0.0, 0.5, 0.3856], ["Ga", 0.1667, 0.8333, 0.3856], ["Ga", 0.0, 0.0, 0.3856], ["Ga", 0.1667, 0.3333, 0.3856], ["Ga", 0.3333, 0.6667, 0.3856], ["Ga", 0.3333, 0.1667, 0.3856], ["Ga", 0.5, 0.5, 0.3856], ["Ga", 0.6667, 0.8333, 0.3856], ["Ga", 0.5, 0.0, 0.3856], ["Ga", 0.6667, 0.3333, 0.3856], ["Ga", 0.8333, 0.6667, 0.3856], ["Ga", 0.8333, 0.1667, 0.3856], ["N", 0.1667, 0.6667, 0.3717], ["N", 0.3333, 1.0, 0.3717], ["N", 0.1667, 0.1667, 0.3717], ["N", 0.3333, 0.5, 0.3717], ["N", 0.5, 0.8333, 0.3717], ["N", 0.5, 0.3333, 0.3717], ["N", 0.6667, 0.6667, 0.3717], ["N", 0.8333, 1.0, 0.3717], ["N", 0.6667, 0.1667, 0.3717], ["N", 0.8333, 0.5, 0.3717], ["N", 0.0, 0.8333, 0.3717], ["N", 1.0, 0.3333, 0.3717], ["H", 0.3333, 1.0, 0.3494], ["H", 0.1667, 0.1667, 0.3494], ["H", 0.3333, 0.5, 0.3494], ["H", 0.5, 0.8333, 0.3494], ["H", 0.6667, 0.6667, 0.3494], ["H", 0.6667, 0.1667, 0.3494], ["H", 0.8333, 0.5, 0.3494], ["H", 0.0, 0.8333, 0.3494], ["H", 1.0, 0.3333, 0.3494], ["Ga", 0.0061, 0.4991, 0.9988], ["Ga", 0.1716, 0.8319, 0.9999], ["Ga", 0.9993, 0.9986, 0.0013], ["Ga", 0.1664, 0.3322, 0.9981], ["Ga", 0.3384, 0.6674, 0.9982], ["Ga", 0.3387, 0.17, 1.0], ["Ga", 0.5006, 0.499, 0.0015], ["Ga", 0.6695, 0.8329, 1.0], ["Ga", 0.4984, 0.9978, 0.9981], ["Ga", 0.6645, 0.3269, 0.0001], ["Ga", 0.8334, 0.6654, 0.007], ["Ga", 0.8314, 0.1641, 0.9993], ["N", 0.1713, 0.6653, 0.0139], ["N", 0.3355, 0.0022, 0.0137], ["N", 0.1698, 0.1678, 0.0137], ["N", 0.3329, 0.4987, 0.0135], ["N", 0.5016, 0.8338, 0.0131], ["N", 0.5034, 0.3342, 0.0147], ["N", 0.6673, 0.6648, 0.0156], ["N", 0.8335, 0.9991, 0.0143], ["N", 0.664, 0.1627, 0.0143], ["N", 0.8352, 0.4969, 0.0125], ["N", 0.0029, 0.8313, 0.0141], ["N", 0.9997, 0.33, 0.0134], ["Ga", 0.1679, 0.6663, 0.0562], ["Ga", 0.3346, 0.001, 0.0562], ["Ga", 0.168, 0.1682, 0.0562], ["Ga", 0.3322, 0.4998, 0.0561], ["Ga", 0.4995, 0.8336, 0.0559], ["Ga", 0.5002, 0.3331, 0.0569], ["Ga", 0.6652, 0.6667, 0.0579], ["Ga", 0.8329, 0.0004, 0.0566], ["Ga", 0.6658, 0.1651, 0.0564], ["Ga", 0.8337, 0.4975, 0.0568], ["Ga", 0.0024, 0.8348, 0.0573], ["Ga", 0.0002, 0.3323, 0.0559], ["N", 0.0, 0.5, 0.0707], ["N", 0.1667, 0.8333, 0.0707], ["N", 0.0, 0.0, 0.0707], ["N", 0.1667, 0.3333, 0.0707], ["N", 0.3333, 0.6667, 0.0707], ["N", 0.3333, 0.1667, 0.0707], ["N", 0.5, 0.5, 0.0707], ["N", 0.6667, 0.8333, 0.0707], ["N", 0.5, 0.0, 0.0707], ["N", 0.6667, 0.3333, 0.0707], ["N", 0.8333, 0.6667, 0.0707], ["N", 0.8333, 0.1667, 0.0707], ["Ga", 0.0, 0.5, 0.1134], ["Ga", 0.1667, 0.8333, 0.1134], ["Ga", 0.0, 0.0, 0.1134], ["Ga", 0.1667, 0.3333, 0.1134], ["Ga", 0.3333, 0.6667, 0.1134], ["Ga", 0.3333, 0.1667, 0.1134], ["Ga", 0.5, 0.5, 0.1134], ["Ga", 0.6667, 0.8333, 0.1134], ["Ga", 0.5, 0.0, 0.1134], ["Ga", 0.6667, 0.3333, 0.1134], ["Ga", 0.8333, 0.6667, 0.1134], ["Ga", 0.8333, 0.1667, 0.1134], ["N", 0.1667, 0.6667, 0.1273], ["N", 0.3333, 1.0, 0.1273], ["N", 0.1667, 0.1667, 0.1273], ["N", 0.3333, 0.5, 0.1273], ["N", 0.5, 0.8333, 0.1273], ["N", 0.5, 0.3333, 0.1273], ["N", 0.6667, 0.6667, 0.1273], ["N", 0.8333, 1.0, 0.1273], ["N", 0.6667, 0.1667, 0.1273], ["N", 0.8333, 0.5, 0.1273], ["N", 0.0, 0.8333, 0.1273], ["N", 1.0, 0.3333, 0.1273], ["Ga", 0.1667, 0.6667, 0.1701], ["Ga", 0.3333, 1.0, 0.1701], ["Ga", 0.1667, 0.1667, 0.1701], ["Ga", 0.3333, 0.5, 0.1701], ["Ga", 0.5, 0.8333, 0.1701], ["Ga", 0.5, 0.3333, 0.1701], ["Ga", 0.6667, 0.6667, 0.1701], ["Ga", 0.8333, 1.0, 0.1701], ["Ga", 0.6667, 0.1667, 0.1701], ["Ga", 0.8333, 0.5, 0.1701], ["Ga", 0.0, 0.8333, 0.1701], ["Ga", 1.0, 0.3333, 0.1701], ["N", 0.0, 0.5, 0.184], ["N", 0.1667, 0.8333, 0.184], ["N", 0.0, 0.0, 0.184], ["N", 0.1667, 0.3333, 0.184], ["N", 0.3333, 0.6667, 0.184], ["N", 0.3333, 0.1667, 0.184], ["N", 0.5, 0.5, 0.184], ["N", 0.6667, 0.8333, 0.184], ["N", 0.5, 0.0, 0.184], ["N", 0.6667, 0.3333, 0.184], ["N", 0.8333, 0.6667, 0.184], ["N", 0.8333, 0.1667, 0.184], ["Ga", 0.0, 0.5, 0.2267], ["Ga", 0.1667, 0.8333, 0.2267], ["Ga", 0.0, 0.0, 0.2267], ["Ga", 0.1667, 0.3333, 0.2267], ["Ga", 0.3333, 0.6667, 0.2267], ["Ga", 0.3333, 0.1667, 0.2267], ["Ga", 0.5, 0.5, 0.2267], ["Ga", 0.6667, 0.8333, 0.2267], ["Ga", 0.5, 0.0, 0.2267], ["Ga", 0.6667, 0.3333, 0.2267], ["Ga", 0.8333, 0.6667, 0.2267], ["Ga", 0.8333, 0.1667, 0.2267], ["N", 0.1667, 0.6667, 0.2407], ["N", 0.3333, 1.0, 0.2407], ["N", 0.1667, 0.1667, 0.2407], ["N", 0.3333, 0.5, 0.2407], ["N", 0.5, 0.8333, 0.2407], ["N", 0.5, 0.3333, 0.2407], ["N", 0.6667, 0.6667, 0.2407], ["N", 0.8333, 1.0, 0.2407], ["N", 0.6667, 0.1667, 0.2407], ["N", 0.8333, 0.5, 0.2407], ["N", 0.0, 0.8333, 0.2407], ["N", 1.0, 0.3333, 0.2407], ["H", 0.3333, 1.0, 0.263], ["H", 0.1667, 0.1667, 0.263], ["H", 0.3333, 0.5, 0.263], ["H", 0.5, 0.8333, 0.263], ["H", 0.6667, 0.6667, 0.263], ["H", 0.6667, 0.1667, 0.263], ["H", 0.8333, 0.5, 0.263], ["H", 0.0, 0.8333, 0.263], ["H", 1.0, 0.3333, 0.263], ["O", 0.3205, 0.1987, 0.6467], ["O", 0.6841, 0.835, 0.654], ["O", 0.3311, 0.3883, 0.8429], ["Zr", 0.1939, 0.0224, 0.7522], ["O", 0.9482, 0.9317, 0.8368], ["Zr", 0.9061, 0.2915, 0.8723], ["O", 0.8555, 0.9147, 0.8924], ["O", 0.1684, 0.3275, 0.9571], ["Zr", 0.2993, 0.8947, 0.9254], ["O", 0.5769, 0.4666, 0.6989], ["O", 0.9582, 0.7242, 0.88], ["O", 0.3481, 0.503, 0.9096], ["Zr", 0.161, 0.1397, 0.9401], ["O", 0.7946, 0.156, 0.9606], ["Zr", 0.4746, 0.4064, 0.7437], ["O", 0.4851, 0.4163, 0.7871], ["Zr", 0.6172, 0.0506, 0.8284], ["O", 0.4778, 0.0588, 0.9034], ["Zr", 0.2556, 0.9695, 0.8243], ["O", 0.2581, 0.2333, 0.7462], ["Zr", 0.6318, 0.3081, 0.6925], ["O", 0.0257, 0.8157, 0.7605], ["O", 0.1528, 0.9406, 0.7124], ["O", 0.6482, 0.3214, 0.6512], ["O", 0.1382, 0.3203, 0.6526], ["O", 0.7809, 0.1127, 0.9], ["O", 0.4271, 0.8752, 0.8191], ["Zr", 0.254, 0.5916, 0.6957], ["O", 0.0855, 0.7589, 0.8146], ["O", 0.665, 0.7921, 0.9621], ["O", 0.2081, 0.6947, 0.9059], ["O", 0.3686, 0.6805, 0.7799], ["O", 0.5066, 0.5255, 0.651], ["Zr", 0.5183, 0.759, 0.7477], ["Zr", 0.8142, 0.0762, 0.7718], ["Zr", 0.1178, 0.6685, 0.8647], ["O", 0.1978, 0.0959, 0.8507], ["O", 0.3066, 0.6404, 0.655], ["O", 0.3594, 0.6553, 0.9575], ["Zr", 0.5171, 0.4916, 0.8262], ["O", 0.0989, 0.6358, 0.7104], ["Zr", 0.2026, 0.0379, 0.6755], ["O", 0.7078, 0.6558, 0.8484], ["O", 0.199, 0.8303, 0.9613], ["O", 0.5982, 0.6236, 0.7464], ["Zr", 0.7495, 0.8244, 0.8232], ["Zr", 0.678, 0.677, 0.6806], ["O", 0.3551, 0.4781, 0.7088], ["Zr", 0.8237, 0.7896, 0.7471], ["O", 0.6686, 0.1411, 0.7891], ["Zr", 0.0702, 0.2276, 0.7331], ["O", 0.0434, 0.2605, 0.8501], ["O", 0.5101, 0.6811, 0.8239], ["Zr", 0.5622, 0.1184, 0.7507], ["Si", 0.973, 0.7026, 0.7879], ["O", 0.0223, 0.0321, 0.6528], ["O", 0.0362, 0.5025, 0.9599], ["Zr", 0.18, 0.5135, 0.9341], ["Zr", 0.0478, 0.9458, 0.8797], ["O", 0.8246, 0.7032, 0.7929], ["Zr", 0.5097, 0.2115, 0.8734], ["Zr", 0.0603, 0.1318, 0.8194], ["O", 0.0096, 0.0019, 0.9621], ["Zr", 0.5297, 0.3683, 0.9337], ["O", 0.6202, 0.9699, 0.748], ["Zr", 0.6957, 0.0038, 0.6809], ["O", 0.7123, 0.8502, 0.7792], ["O", 0.6843, 0.8302, 0.7097], ["O", 0.6442, 0.5659, 0.9117], ["O", 0.9402, 0.0036, 0.746], ["O", 0.0387, 0.2064, 0.7807], ["O", 0.9476, 0.5569, 0.7736], ["O", 0.8613, 0.1434, 0.6506], ["O", 0.1673, 0.0473, 0.7965], ["O", 0.8726, 0.251, 0.7466], ["Si", 0.7292, 0.9471, 0.8899], ["O", 0.4019, 0.2071, 0.697], ["O", 0.5144, 0.4999, 0.9616], ["O", 0.6034, 0.4001, 0.8519], ["O", 0.6425, 0.3052, 0.9597], ["O", 0.5915, 0.8411, 0.9081], ["O", 0.1125, 0.4228, 0.7251], ["O", 0.921, 0.4827, 0.8661], ["O", 0.141, 0.8477, 0.6549], ["O", 0.9955, 0.5425, 0.6521], ["O", 0.6757, 0.9273, 0.8555], ["O", 0.3645, 0.0197, 0.764], ["O", 0.8465, 0.7135, 0.7084], ["O", 0.4577, 0.1075, 0.8346], ["Zr", 0.7628, 0.5536, 0.8784], ["Zr", 0.9549, 0.4603, 0.7369], ["O", 0.9181, 0.1368, 0.6983], ["O", 0.4896, 0.9982, 0.9571], ["O", 0.0797, 0.3971, 0.8979], ["O", 0.1021, 0.1552, 0.8997], ["O", 0.5618, 0.0004, 0.6529], ["Zr", 0.9796, 0.663, 0.6801], ["Si", 0.0152, 0.1694, 0.668], ["Si", 0.3787, 0.7086, 0.815], ["O", 0.2135, 0.8791, 0.8642], ["O", 0.6686, 0.3344, 0.9045], ["O", 0.2446, 0.6312, 0.8375], ["O", 0.1778, 0.9778, 0.9159], ["O", 0.3938, 0.2799, 0.899], ["O", 0.1531, 0.1914, 0.6928], ["Zr", 0.3737, 0.3611, 0.6769], ["O", 0.3976, 0.7532, 0.7158], ["O", 0.3519, 0.1997, 0.9592], ["O", 0.8208, 0.6689, 0.653], ["O", 0.8339, 0.4554, 0.7043], ["Zr", 0.5382, 0.6705, 0.9328], ["Zr", 0.2369, 0.3423, 0.8812], ["Zr", 0.6564, 0.1488, 0.9342], ["O", 0.8273, 0.058, 0.8151], ["O", 0.5926, 0.3121, 0.7427], ["O", 0.7027, 0.2079, 0.8561], ["O", 0.625, 0.1284, 0.7065]]}, "definitions": "The barrier for holes is the channel's valence edge less the insulator's, and that for electrons is the insulator's conduction edge less the channel's. By our own rule, the glass's valence edge passes over one filled level for every 20 anions, which in oxides usually puts it 0.2 to 0.7 eV under the highest, and with nitrogen can put it further. Its conduction edge passes over up to as many empty levels that are spread over fewer than ten atoms.", "run_times": ["r²SCAN and HSE06 on the channel's crystal (4 atoms): 11 s on 16 vCPUs (Intel Xeon).", "melt, quench and vibrations of the glass with PET-MAD, 6 runs (99 atoms): 1,009 to 1,249 s each on 4 vCPUs (Intel Xeon).", "r²SCAN relaxation of the glass in the DFT code, 6 runs (99 atoms): 98 to 351 s each on 16 vCPUs (AMD EPYC, Intel Xeon).", "levels of the glass in the DFT code, once with HSE06 and twice with dielectric-dependent PBE0, 6 runs (99 atoms): 183 to 368 s each on 16 vCPUs (AMD EPYC).", "melt and quench of the insulator on the channel with PET-MAD, 10 runs (285 atoms): 648 to 1,609 s each on 16 vCPUs (AMD EPYC, Intel Xeon).", "r²SCAN relaxation of the stack in the DFT code, 10 runs (375 atoms): 331 to 1,126 s each on 16 vCPUs (AMD EPYC, Intel Xeon)."]}